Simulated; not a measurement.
{"formula": "LaCo2Zn9", "space_group": "I4_1/amd", "property": "plasma frequency and Fermi velocity", "method": {"name": "r²SCAN", "program": "The DFT code and BoltzTraP2 26.3.1", "known_error": "In our tests on 28 metals, its plasma frequencies missed the measured ones by 13% in the median and were mostly too high, most of all in the magnets Fe and FeSn, at 1.7 and 2.6 times the measured."}, "notes": ["BoltzTraP2 interpolated the bands from 5245 irreducible k-points. The sums over the Fermi surface are at 300 K, without spin–orbit coupling. The plasma frequency is Drude's, unscreened. All electrons are taken to have one mean free path λ, which isn't calculated. Correlations that make electrons heavier are left out.", "These are the figures of the magnetic order that is given, and can change much with that order.", "The remaining notes are on the crystal's structure and ground state.", "r²SCAN puts the magnetic metals Cr, Fe and Co too low in energy beside many of their compounds, so one that has been made can seem unstable, most of all where that element is among its competing phases.", "r²SCAN can give a metal moments that are too large, or that the real one lacks, and can choose the wrong order."], "values": {"plasma_frequency_eV": 2.36, "rms_fermi_velocity_1e5_m_per_s": 2.7, "resistivity_times_mean_free_path_1e-16_ohm_m2": 26.3, "lowest_plasma_frequency_eV": 1.71, "highest_plasma_frequency_eV": 2.63, "resistivity_times_mean_free_path_along_best_axis_1e-16_ohm_m2": 21.7, "resistivity_times_mean_free_path_along_worst_axis_1e-16_ohm_m2": 45.3}, "structure": {"origin_choice": 2, "cell": {"a": 10.426, "c": 6.72}, "sites": [["La", "4a", 0, 0.75, 0.125], ["Co", "8d", 0, 0, 0.5], ["Zn", "4b", 0, 0.25, 0.375], ["Zn", "32i", 0.1227, 0.0444, 0.1904]], "relaxed_in": "r²SCAN", "starting_structure": "a calculated one from the Alexandria database"}, "ground_state": {"method": "r²SCAN", "program": "dft", "energy_above_hull_meV_per_atom": 42, "magnetic_order": "antiferromagnetic"}, "notes_on_the_results": {"notes": ["The plasma frequency is 2.63 eV in the ab plane and 1.71 along c, with a root mean square of 2.36. On their own k-mesh, these sums have 0.45 states per eV and atom at the Fermi level.", "The resistivity times λ is 21.7 × 10⁻¹⁶ Ω m² in the ab plane and 45.3 along c, with a harmonic mean of 26.3."]}, "run_times": {"this_property": ["r²SCAN single point with band energies, 24 runs (24 atoms, 256 k-points, spin-polarised): from 95 s (bands at 51 k-points) to 5.8 min (bands at 320 k-points) on 16 vCPUs, summing to 81 min.", "BoltzTraP2, band interpolation and Boltzmann transport, 5 runs (24 atoms, 20 bands): from 3 s (51 irreducible k-points) to 21 s (1,879 irreducible k-points) on 4 vCPUs (AMD EPYC), summing to 39 s.", "BoltzTraP2, band interpolation and Boltzmann transport (24 atoms, 20 bands, 5,245 irreducible k-points): 94 s on 32 vCPUs (AMD EPYC).", "Together these used 23 vCPU-hours."]}}